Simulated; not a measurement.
{"formula": "B18H16S2", "space_group": "P2_1/c", "property": "relaxed structure and formation energy", "method": {"name": "r²SCAN+rVV10", "program": "dft", "known_error": "On molecular and organic crystals with hydrogen in our tests, none with a Hubbard U, it put 14 formation energies 0.1 eV per atom below their measured enthalpies, and made volumes 5% too small, on average. Its competing phases and elements may have used any of our builds. Put on one zero, their energies agreed within 0.13 meV per atom in nine of ten, but about one magnetic run in fifty ended in another state."}, "notes": ["The hull is built from a list of measured and predicted phases of these elements, in the same method. Most of those were relaxed by a learned potential and then loosely by DFT, which in a few left the potential's cell as it was.", "The formation energy leaves out zero-point energy, which matters with so much hydrogen.", "The cohesive energy is relative to free atoms, and not to free molecules.", "A label such as B1 counts that element's sites, in the structure's order.", "Our list of phases has no other structure of this formula, so none was compared.", "In a crystal of molecules, the gap in r²SCAN+rVV10 was typically 35 to 45% narrower than by G₀W₀ in our tests."], "structure": {"cell": {"a": 6.294, "b": 9.626, "c": 13.175, "beta": 113.15}, "sites": [["B", "4e", 0.0517, 0.241, 0.4661], ["B", "4e", 0.0666, 0.5755, 0.5259], ["B", "4e", 0.0701, 0.6491, 0.6505], ["B", "4e", 0.1739, 0.6714, 0.1518], ["B", "4e", 0.2203, 0.6586, 0.0274], ["B", "4e", 0.3388, 0.6606, 0.5198], ["B", "4e", 0.3364, 0.5822, 0.6409], ["B", "4e", 0.3396, 0.7015, 0.7371], ["B", "4e", 0.4402, 0.7381, 0.1423], ["H", "4e", 0.0577, 0.0993, 0.8126], ["H", "4e", 0.1341, 0.5671, 0.1895], ["H", "4e", 0.2441, 0.2004, 0.4997], ["H", "4e", 0.2447, 0.5527, 0.9878], ["H", "4e", 0.3709, 0.1902, 0.3283], ["H", "4e", 0.436, 0.0247, 0.1697], ["H", "4e", 0.4567, 0.6222, 0.4744], ["H", "4e", 0.4309, 0.6964, 0.8344], ["S", "4e", 0.0382, 0.7873, 0.9146]], "relaxed_in": "r²SCAN+rVV10", "before_relaxation": {"source": "a measured one from the Crystallography Open Database", "space_group": "P2_1/c", "cell": {"a": 6.601, "b": 9.777, "c": 13.266, "beta": 113.96}, "sites": [["B", "4e", 0.0438, 0.2468, 0.4587], ["B", "4e", 0.0656, 0.5733, 0.5272], ["B", "4e", 0.0813, 0.6412, 0.6555], ["B", "4e", 0.1806, 0.6817, 0.1595], ["B", "4e", 0.2133, 0.6632, 0.0335], ["B", "4e", 0.3235, 0.6597, 0.5196], ["B", "4e", 0.3299, 0.5778, 0.6405], ["B", "4e", 0.3413, 0.6918, 0.7388], ["B", "4e", 0.4298, 0.7453, 0.1447], ["H", "4e", 0.0277, 0.0973, 0.8097], ["H", "4e", 0.1471, 0.5869, 0.1944], ["H", "4e", 0.2108, 0.209, 0.4828], ["H", "4e", 0.229, 0.5657, 0.9991], ["H", "4e", 0.4072, 0.2007, 0.335], ["H", "4e", 0.4167, 0.0188, 0.1644], ["H", "4e", 0.4245, 0.6274, 0.476], ["H", "4e", 0.4288, 0.6829, 0.8309], ["S", "4e", 0.0313, 0.7869, 0.9192]]}}, "values": {"formation_energy_eV_per_atom": -0.085, "energy_above_hull_meV_per_atom": 75, "cohesive_energy_eV_per_atom": 4.45, "band_gap_eV": 4.29, "gap_is_direct": false, "least_direct_gap_eV": 4.31, "density_g_per_cm3": 1.24, "volume_Å3_per_atom": 10.19, "magnetic_order": "none", "dimensions_of_bonding": 0, "is_polar": false, "nearest_neighbours_Å": {"B–H": 1.18, "B–B": 1.68, "B–S": 1.92}, "neighbours": {"B1, B5 and B6": "1 H at 1.18 Å, 4 B at 1.77 to 1.94 Å and 1 S at 1.92 to 1.93 Å", "B2": "5 B at 1.68 to 1.94 Å and 1 S at 1.93 Å", "B3, B4, B7 and B9": "1 H at 1.19 Å and 5 B at 1.70 to 1.85 Å", "B8": "1 H at 1.18 Å and 4 B (1 at 1.70 and 3 at 1.71 Å)", "H1, H2, H3, H4, H5, H6, H7 and H8": "1 B at 1.18 to 1.19 Å", "S": "4 B (2 at 1.92 and 2 at 1.93 Å)"}, "lowest_mixture_of_other_formulas": [{"formula": "B10H14", "space_group": "P2/c", "share_of_atoms": 0.717, "formation_energy_eV_per_atom": -0.088, "structure_is_from": "the Materials Project"}, {"formula": "B6S", "space_group": "Pmna", "share_of_atoms": 0.204, "formation_energy_eV_per_atom": -0.316, "structure_is_from": "our own calculations"}, {"formula": "BHS", "space_group": "Pnnm", "share_of_atoms": 0.079, "formation_energy_eV_per_atom": -0.419, "structure_is_from": "our own calculations"}], "energy_above_that_mixture_meV_per_atom": 75}, "measured": ["Measured at an unlisted temperature: a = 6.601 Å, b = 9.777 Å, c = 13.266 Å and β = 113.96° (Pretzer et al., Inorganic Chemistry 14, 2459, 1975; COD 4344279). The relaxed volume is 6.2% smaller. In the measured cell, the relaxed fractional coordinates put every atom but H within 0.14 Å of its measured place, and every H within 0.26 Å. A measured place of H is often rough, above all where it was found with X-rays, which hardly see H and put it too near the atom that it is bonded to.", "Measured: volume 10.87 Å³/atom (diffraction)."], "notes_on_the_results": {"notes": ["DFT reaches this structure both by itself and after a learned potential has taken the relaxation's first steps. No distortion of lower symmetry was looked for, except any that an order of spins or orbitals brings, so the crystal may be unstable against one.", "Its volume ends 6% smaller than in the measured structure from which it began. The calculation leaves out thermal and zero-point expansion.", "The strongest bonds, judged by their lengths, form separate B₁₈H₁₆S₂ groups, and the shortest contact between those is H–H at 2.33 Å. Between atoms other than H it is B–S at 3.64 Å.", "The formation energy is relative to α-rhombohedral B, H₂ molecules and orthorhombic S₈.", "The relaxed crystal is itself among the listed phases, one from the Materials Project, and the Materials Project or the COD lists a sample in its space group.", "No moments survive from a start with parallel spins.", "The band gap is indirect, from Γ to a point near k = (0.48, 0.33, −0.29). The least direct gap lies at a point near k = (0.5, 0.17, 0). Here k is in the reciprocal axes of the conventional cell."]}, "run_times": {"relaxation_and_ground_state": ["The learned potential PET-MAD, first guess at the structure, which DFT may not use (72 atoms): 24 s on 4 vCPUs (Intel Xeon).", "r²SCAN+rVV10 single point, 2 runs (72 atoms, 12 k-points, spin-polarised): 14 to 17 s each on 16 vCPUs (AMD EPYC).", "r²SCAN+rVV10 relaxation, 5 runs (72 atoms): from 12 s (16 k-points, 2 steps) to 25 s (12 k-points, 10 steps) on 16 vCPUs (AMD EPYC), summing to 83 s.", "r²SCAN+rVV10 single point with band energies, 3 runs (72 atoms, 16 k-points): from 15 s (bands at 15 k-points) to 29 s (bands at 58 k-points) on 16 vCPUs (AMD EPYC), summing to 64 s.", "Together these used 49 vCPU-minutes."]}}